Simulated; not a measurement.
{"material": "Fe₂As on ZnO(0001)", "family": "contacts to zinc oxide and gallium oxide", "design": {"semiconductor": "ZnO", "face": "(0001)", "contact": "Fe2As"}, "name": "Fe₂As on ZnO(0001)", "semiconductor": "ZnO", "semiconductor_face": "(0001)", "contact": "Fe2As", "contact_structure": "relaxed from COD 1011298", "contact_space_group": "P4/nmm", "spin": "collinear, started from parallel moments", "terminating_element": null, "segregated_element": null, "method": "Periodic cells of alternating semiconductor and contact, each with two interfaces and its own orientation of the contact, which takes the strain. The learned potential PET-MAD chose each cell's endings and arrangement. Our DFT code then relaxed all but the semiconductor's middle in r²SCAN (PAW, 480 eV). That build's own runs of the bulk crystals set its energies and levels against tables of the crystals' lattices, energies of formation and HSE06 band edges. Those tables and the comparison with measurements were made beforehand, with older builds of our DFT code. A barrier joins r²SCAN's Fermi level to the bulk's HSE06 band edges through the electrostatic potential in that middle, with spin–orbit coupling in the valence edge. It is the named face's, and the interface energy is the mean of that face's and the opposite one's. The interface energy is against the bulk semiconductor and the strained contact, whose strain energy is r²SCAN's, at the chemical potentials given, which are in the middle of any range that is left free, and against the pure element for any added atoms. What any stress in that crystal adds to their difference is taken out. The comparison with measurements doesn't test that strain energy. The interface energy with no reservoir has each cell at the potentials that favour it least, of those that the two crystals allow. A relaxation has settled once its forces are under 0.12 eV/Å and the next step promises under 0.03 eV, or once they are under 0.35 eV/Å and two steps have gained under 0.03 eV.", "check_against_measurements": {"summary": "This method failed its comparison with measurements on such contacts. Against published electron barriers of 28 contacts on ZnO and β-Ga₂O₃, it was 0.57 eV off (root mean square), and 0.28 eV too low on average. The difference between two contacts was 0.75 eV off, which is worse than the 0.25 eV of predicting none, as it makes barriers vary with the metal far more than measured ones do. Compounds and interface energies are unchecked. That comparison came before the search was made to favour stoichiometric faces, and a rerun of most of its cases was still worse than predicting none. The calculated gaps of ZnO and β-Ga₂O₃ are only 2.50 and 4.19 eV, against a measured 3.35 (as quoted in Allen's thesis, University of Canterbury, 2008) and 4.88 (as quoted by Mock et al., Physical Review B 96, 245205, 2017), so hole barriers are probably too low. So these values are this method's, and aren't known to be a real contact's.", "properties": {}}, "notes": ["with one cell, the barrier is that of the arrangement found, and another search could give a different one", "on this polar face the barrier is rough, as the potential's slope in the semiconductor's middle is followed in a straight line to the face", "arsenic's chemical potential is against its layers as r²SCAN relaxed them, which lie much further apart than in grey arsenic", "every interface is clean and at 0 K; the search lets the outer 3 to 4 Å of each crystal mix, which for a reactive metal can take up most or all of the contact, as that may be only 11 Å thick", "the search is short and can miss the lowest arrangement, and the barriers have no image lowering or band bending", "the k-mesh is shifted to leave out the zone's centre, so states at a band's very edge aren't sampled; a negative barrier means that the Fermi level lies in the band, and its size is rough", "VASP supplied the band edges' small steps from the k-mesh to the true extrema, and the spin–orbit shift", "in choosing the cells, any more or less O than a stoichiometric face has was priced at whichever end of the semiconductor's range of chemical potentials favours it least", "the search could add or remove outer atoms, so the element that meets the contact needn't be the one that usually ends this face"], "caution": "Some of these results are doubtful; see the notes after them.", "electron_barrier_eV": -0.44, "hole_barrier_eV": 2.94, "hse06_band_gap_eV": 2.5, "interface_energy_J_per_m2": 1.23, "interface_energy_with_no_reservoir_J_per_m2": 1.26, "values_are": "means over the cells", "cells_without_a_result": 0, "barrier_standard_error_eV": 0.27, "barrier_standard_error_is": "from the 0.27 eV by which such a contact's cells usually scatter", "chemical_potentials_against_the_elements_eV": {"Zn": -1.64, "O": -1.64, "Fe": -0.02, "As": -0.04}, "cells": [{"contact_face": "(001)", "contact_strains_percent": [4.2, 0.3], "area_angstrom2": 45.4, "formula": "As19Fe31O45Zn45", "electron_barrier_eV": -0.44, "hole_barrier_eV": 2.94, "interface_energy_J_per_m2": 1.23, "rough_electron_barrier_at_the_opposite_face_eV": 0.64, "k_mesh": [6, 4, 1], "largest_force_eV_per_angstrom": 0.105, "relaxation_settled": true, "thickest_mixed_layer_angstrom": 0.0, "contact_atoms": 50, "contact_atoms_over_3.6_angstrom_from_the_semiconductors": 42, "structure_from_the_learned_potential": {"lattice_angstrom": [[-0.0, 5.61, 0.0], [-8.097, -2.805, 0.0], [-0.332, -0.887, 39.056]], "species": ["Fe", "Fe", "Fe", "As", "As", "As", "Fe", "Fe", "Fe", "Fe", "Fe", "Fe", "As", "As", "As", "Fe", "O", "O", "O", "O", "O", "Zn", "Zn", "Zn", "Zn", "Zn", "O", "O", "O", "O", "O", "Zn", "Zn", "Zn", "Zn", "Zn", "O", "O", "O", "O", "O", "Zn", "Zn", "Zn", "Zn", "Zn", "O", "O", "O", "O", "O", "Zn", "Zn", "Zn", "Zn", "Zn", "O", "O", "O", "O", "O", "Zn", "Zn", "Zn", "Zn", "Zn", "O", "O", "O", "O", "O", "Zn", "Zn", "Zn", "Zn", "Zn", "O", "O", "O", "O", "O", "Zn", "Zn", "Zn", "Zn", "Zn", "O", "O", "O", "O", "O", "Zn", "Zn", "Zn", "Zn", "Zn", "O", "O", "O", "Zn", "O", "O", "Zn", "Zn", "Zn", "Zn", "As", "As", "As", "As", "Fe", "Fe", "Fe", "Fe", "Fe", "Fe", "As", "As", "As", "Fe", "Fe", "Fe", "Fe", "Fe", "Fe", "As", "As", "As", "Fe", "Fe", "Fe", "Fe", "Fe", "Fe", "As", "As", "As", "Fe", "Fe", "Fe"], "cartesian_positions_angstrom": [[-7.092, 1.372, -16.731], [-1.956, 1.467, -16.61], [-5.765, -0.223, -15.719], [-3.305, -0.171, -15.354], [-0.536, 2.954, -15.371], [-5.808, 2.91, -15.287], [-1.825, 1.366, -14.275], [-7.216, 1.431, -14.165], [-7.303, -1.357, -14.123], [-4.639, 1.257, -14.014], [-1.913, 4.209, -13.925], [-4.545, -1.34, -13.78], [-0.448, 0.012, -12.852], [-3.168, 2.615, -12.872], [-6.133, 0.004, -12.758], [-3.048, 0.22, -12.548], [-6.424, 0.008, -10.868], [-3.214, 0.014, -10.739], [-0.067, 5.599, -10.881], [-1.618, 2.788, -10.574], [-4.873, 2.796, -10.548], [-8.117, -0.936, -10.174], [-4.814, -0.982, -10.106], [-6.493, 1.916, -10.166], [-1.625, 4.612, -10.077], [-3.249, 1.914, -10.039], [-4.855, -0.908, -8.142], [-8.056, -0.95, -8.196], [-6.521, 1.858, -8.188], [-1.618, 4.692, -8.121], [-3.237, 1.856, -8.063], [-4.886, 2.803, -7.55], [-1.592, 2.794, -7.536], [0.0, 0.01, -7.494], [-6.477, 0.009, -7.507], [-3.24, -0.007, -7.462], [-6.48, 0.004, -5.541], [-3.24, -0.003, -5.5], [-4.867, 2.807, -5.56], [0.003, 0.004, -5.532], [-1.61, 2.806, -5.552], [-0.002, 1.874, -4.9], [-4.866, -0.943, -4.903], [-6.473, 1.872, -4.902], [-1.615, 4.668, -4.902], [-3.241, 1.882, -4.915], [-0.0, 1.87, -2.929], [-4.858, -0.935, -2.929], [-6.478, 1.87, -2.929], [-1.619, 4.675, -2.929], [-3.239, 1.87, -2.929], [-6.478, -0.0, -2.296], [-3.239, -0.0, -2.296], [-4.858, 2.805, -2.296], [0.0, 0.0, -2.296], [-1.619, 2.805, -2.296], [-6.478, -0.0, -0.316], [-3.239, -0.0, -0.316], [-4.858, 2.805, -0.316], [0.0, 0.0, -0.316], [-1.619, 2.805, -0.316], [-0.0, 1.87, 0.316], [-4.858, -0.935, 0.316], [-6.478, 1.87, 0.316], [-1.619, 4.675, 0.316], [-3.239, 1.87, 0.316], [-0.0, 1.87, 2.296], [-4.858, -0.935, 2.296], [-6.478, 1.87, 2.296], [-1.619, 4.675, 2.296], [-3.239, 1.87, 2.296], [-6.478, -0.0, 2.929], [-3.239, -0.0, 2.929], [-4.858, 2.805, 2.929], [0.0, 0.0, 2.929], [-1.619, 2.805, 2.929], [-6.488, 0.006, 4.916], [-3.239, 0.001, 4.928], [-4.871, 2.801, 4.923], [0.01, 0.006, 4.917], [-1.609, 2.8, 4.924], [0.01, 1.863, 5.542], [-4.876, -0.934, 5.501], [-6.487, 1.862, 5.543], [-1.603, 4.675, 5.498], [-3.241, 1.882, 5.504], [-8.072, -0.954, 7.546], [-3.243, 1.905, 7.512], [-4.889, -0.928, 7.498], [-6.5, 1.848, 7.545], [-1.588, 4.679, 7.495], [-3.238, -0.006, 7.975], [-1.59, 2.811, 8.077], [-8.095, -2.809, 8.182], [-4.893, 2.816, 8.084], [-6.478, -0.004, 8.193], [-3.231, 0.007, 9.952], [-1.579, 2.82, 10.084], [-4.923, 2.831, 10.09], [-1.68, 4.667, 10.683], [-8.122, -2.824, 10.204], [-6.453, -0.016, 10.216], [-3.254, 1.877, 10.491], [-4.792, -0.927, 10.712], [-6.488, 1.866, 10.87], [-0.003, 1.863, 10.866], [-3.292, 1.859, 12.909], [-3.326, -0.886, 13.054], [-0.244, 1.872, 13.324], [-6.327, 1.852, 13.371], [-1.976, 0.614, 14.436], [-1.932, 3.266, 14.177], [-4.631, 0.5, 14.478], [-4.602, 3.178, 14.311], [-7.378, -2.313, 14.902], [-7.375, 0.503, 14.953], [-0.853, 4.817, 15.946], [-5.714, -1.033, 15.948], [-3.397, 1.83, 15.879], [-3.184, -1.378, 16.175], [-1.149, 2.512, 16.302], [-5.839, 1.979, 16.165], [-1.306, 4.209, 18.126], [-7.112, 0.149, 17.355], [-3.219, 2.486, 18.086], [-6.317, 2.059, 18.381], [-3.603, -0.754, 18.32], [-0.971, 1.888, 18.515], [-7.637, 0.643, 19.807], [-4.825, 3.294, 19.672], [-2.302, 0.429, 19.856], [-7.691, -2.251, 19.72], [-4.979, 0.559, 19.592], [-2.375, 3.446, 20.188], [-0.763, 4.91, 21.265], [-6.222, -0.947, 20.981], [-3.836, 1.79, 21.203], [-6.186, 2.173, 21.429], [-3.837, -0.83, 21.414], [-1.093, 2.152, 21.304]]}, "structure_relaxed_in_r2scan": {"lattice_angstrom": [[0.0, 5.61, 0.0], [-8.097, -2.805, 0.0], [-0.002, -1.13, 40.371]], "species": ["Fe", "Fe", "Fe", "As", "As", "As", "Fe", "Fe", "Fe", "Fe", "Fe", "Fe", "As", "As", "As", "Fe", "O", "O", "O", "O", "O", "Zn", "Zn", "Zn", "Zn", "Zn", "O", "O", "O", "O", "O", "Zn", "Zn", "Zn", "Zn", "Zn", "O", "O", "O", "O", "O", "Zn", "Zn", "Zn", "Zn", "Zn", "O", "O", "O", "O", "O", "Zn", "Zn", "Zn", "Zn", "Zn", "O", "O", "O", "O", "O", "Zn", "Zn", "Zn", "Zn", "Zn", "O", "O", "O", "O", "O", "Zn", "Zn", "Zn", "Zn", "Zn", "O", "O", "O", "O", "O", "Zn", "Zn", "Zn", "Zn", "Zn", "O", "O", "O", "O", "O", "Zn", "Zn", "Zn", "Zn", "Zn", "O", "O", "O", "Zn", "O", "O", "Zn", "Zn", "Zn", "Zn", "As", "As", "As", "As", "Fe", "Fe", "Fe", "Fe", "Fe", "Fe", "As", "As", "As", "Fe", "Fe", "Fe", "Fe", "Fe", "Fe", "As", "As", "As", "Fe", "Fe", "Fe", "Fe", "Fe", "Fe", "As", "As", "As", "Fe", "Fe", "Fe"], "cartesian_positions_angstrom": [[-7.315, 1.56, -16.895], [-1.991, 1.459, -16.995], [-5.811, -0.12, -15.822], [-3.24, -0.159, -15.794], [-0.54, 2.804, -15.669], [-5.749, 2.916, -15.775], [-1.83, 1.253, -14.329], [-7.166, 1.474, -14.304], [-7.204, -1.413, -14.212], [-4.545, 1.385, -14.33], [-1.892, 4.243, -14.152], [-4.517, -1.468, -14.116], [-0.363, -0.016, -12.829], [-3.149, 2.679, -12.861], [-6.001, 0.015, -12.783], [-3.302, 0.112, -12.643], [-6.415, 0.006, -10.88], [-3.236, 0.018, -10.699], [-0.064, 5.604, -10.914], [-1.606, 2.804, -10.525], [-4.879, 2.813, -10.511], [-8.092, -0.911, -10.192], [-4.813, -0.964, -10.053], [-6.483, 1.9, -10.17], [-1.662, 4.641, -10.074], [-3.246, 1.905, -10.046], [-4.862, -0.909, -8.089], [-8.049, -0.957, -8.201], [-6.529, 1.851, -8.185], [-1.616, 4.699, -8.106], [-3.239, 1.857, -8.05], [-4.89, 2.793, -7.554], [-1.587, 2.794, -7.561], [0.002, 0.013, -7.494], [-6.488, 0.01, -7.494], [-3.236, -0.002, -7.456], [-6.484, 0.003, -5.522], [-3.238, -0.004, -5.484], [-4.869, 2.802, -5.551], [0.003, 0.005, -5.523], [-1.608, 2.803, -5.557], [-0.006, 1.873, -4.904], [-4.865, -0.945, -4.912], [-6.473, 1.873, -4.906], [-1.613, 4.663, -4.911], [-3.238, 1.885, -4.925], [0.0, 1.87, -2.929], [-4.858, -0.935, -2.929], [-6.478, 1.87, -2.929], [-1.619, 4.675, -2.929], [-3.239, 1.87, -2.929], [-6.478, 0.0, -2.296], [-3.239, 0.0, -2.296], [-4.858, 2.805, -2.296], [0.0, 0.0, -2.296], [-1.619, 2.805, -2.296], [-6.478, 0.0, -0.316], [-3.239, 0.0, -0.316], [-4.858, 2.805, -0.316], [0.0, 0.0, -0.316], [-1.619, 2.805, -0.316], [0.0, 1.87, 0.316], [-4.858, -0.935, 0.316], [-6.478, 1.87, 0.316], [-1.619, 4.675, 0.316], [-3.239, 1.87, 0.316], [0.0, 1.87, 2.296], [-4.858, -0.935, 2.296], [-6.478, 1.87, 2.296], [-1.619, 4.675, 2.296], [-3.239, 1.87, 2.296], [-6.478, 0.0, 2.929], [-3.239, 0.0, 2.929], [-4.858, 2.805, 2.929], [0.0, 0.0, 2.929], [-1.619, 2.805, 2.929], [-6.484, 0.002, 4.912], [-3.24, -0.004, 4.917], [-4.869, 2.8, 4.912], [0.011, 0.003, 4.91], [-1.607, 2.798, 4.915], [0.011, 1.861, 5.552], [-4.871, -0.937, 5.516], [-6.483, 1.862, 5.548], [-1.604, 4.675, 5.507], [-3.24, 1.878, 5.507], [-8.074, -0.958, 7.543], [-3.245, 1.896, 7.492], [-4.88, -0.938, 7.499], [-6.491, 1.848, 7.535], [-1.592, 4.68, 7.488], [-3.236, 0.0, 8.019], [-1.602, 2.808, 8.09], [-8.092, -2.821, 8.195], [-4.88, 2.806, 8.121], [-6.472, -0.006, 8.196], [-3.232, 0.02, 9.988], [-1.592, 2.816, 10.074], [-4.9, 2.816, 10.115], [-1.681, 4.663, 10.716], [-8.111, -2.852, 10.202], [-6.442, -0.024, 10.203], [-3.235, 1.878, 10.619], [-4.785, -0.936, 10.718], [-6.469, 1.855, 10.893], [-0.004, 1.859, 10.811], [-3.254, 1.755, 13.042], [-3.203, -1.064, 13.038], [-0.244, 1.828, 13.238], [-6.301, 1.8, 13.405], [-1.876, 0.395, 14.565], [-1.822, 3.043, 14.674], [-4.61, 0.354, 14.523], [-4.531, 3.178, 14.529], [-7.402, -2.32, 14.919], [-7.337, 0.306, 14.959], [-0.651, 4.577, 16.358], [-5.715, -1.088, 16.234], [-3.342, 1.729, 16.336], [-3.184, -1.023, 16.175], [-0.868, 1.645, 16.463], [-5.87, 1.808, 16.193], [-0.645, 4.633, 18.941], [-7.19, 0.166, 17.647], [-3.27, 1.723, 18.831], [-5.952, 1.886, 18.764], [-3.277, -1.014, 18.776], [-0.66, 1.699, 18.993], [-7.24, 0.403, 20.35], [-4.649, 3.24, 20.289], [-2.094, 0.34, 20.56], [-7.263, -2.436, 20.397], [-4.696, 0.366, 20.347], [-2.006, 3.17, 20.437], [-0.6, 4.536, 22.008], [-5.972, -1.037, 21.979], [-3.344, 1.81, 22.078], [-5.923, 1.88, 22.023], [-3.352, -1.208, 22.062], [-0.581, 1.774, 21.998]]}}], "notes_on_the_results": {"notes": ["at electron barriers under 0.37 eV the Fermi level is inside r²SCAN's own conduction band, whose electrons may hold the barrier up", "the learned potential has this contact's own cell up to 7% from r²SCAN's, so its choice of cells is less sure", "the learned potential has no spin; in r²SCAN the moments were started parallel, and some may have turned over; no other start was tried, though another order may lie lower, and the real crystal may be antiferromagnetic or nonmagnetic"]}, "run_times": ["structure search with the learned potential PET-MAD (140 atoms): 788 s on 16 vCPUs (AMD EPYC).", "r²SCAN relaxation in our DFT code (140 atoms): 3,055 s on 16 vCPUs (Intel Xeon).", "r²SCAN relaxation of a contact's cell in our DFT code (140 atoms): 952 s on 32 vCPUs (AMD EPYC).", "r²SCAN single point of a contact's cell in our DFT code (140 atoms): 259 s on 60 vCPUs (AMD EPYC).", "r²SCAN single point of the bulk semiconductor in our DFT code (4 atoms): 3 s on 16 vCPUs (AMD EPYC).", "r²SCAN single points of the bulk references in our DFT code, 6 runs (1 to 6 atoms): 3 to 14 s each on 8 vCPUs (AMD EPYC, Intel Xeon).", "r²SCAN relaxation of the bulk contact, strained and unstrained, in our DFT code (6 atoms): 243 s on 4 vCPUs (Intel Xeon)."]}